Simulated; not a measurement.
{"formula": "MnNi6Cu5", "space_group": "P2/m", "property": "relaxed structure and formation energy", "method": {"name": "r²SCAN", "program": "dft", "known_error": "On magnetic metals in our tests, it missed measured formation enthalpies by 0.08 eV per atom and volumes by 2% on average. Its competing phases and elements may have used any of our builds. Put on one zero, their energies agreed within 0.13 meV per atom in nine of ten, but about one magnetic run in fifty ended in another state."}, "notes": ["A learned potential took the relaxation's first steps, and DFT finished it. No distortion of lower symmetry was looked for, except any that an order of spins or orbitals brings, so the crystal may be unstable against one.", "The hull is built from a list of measured and predicted phases of these elements, in the same method. Most of those were relaxed by a learned potential and then loosely by DFT, which in a few left the potential's cell as it was.", "In our tests the cohesive energies of 22 transition metals missed by 0.4 eV per atom on average, and a compound carries its elements' errors in proportion.", "The states at the Fermi level are averaged over about 0.1 eV.", "A label such as Ni1 counts that element's sites, in the structure's order.", "The formation energy is relative to antiferromagnetic δ-Mn (lower in r²SCAN than its usual form), ferromagnetic fcc Ni and fcc Cu.", "Our list of phases has no other structure of this formula, so none was compared.", "r²SCAN can give a metal moments that are too large, or that the real one lacks, and can choose the wrong order."], "values": {"formation_energy_eV_per_atom": 0.017, "energy_above_hull_meV_per_atom": 84, "cohesive_energy_eV_per_atom": 4.2, "band_gap_eV": 0.0, "states_at_fermi_level_per_eV_per_atom": 0.77, "unenhanced_sommerfeld_coefficient_mJ_per_K2_per_mol_of_atoms": 1.82, "density_g_per_cm3": 9.05, "volume_Å3_per_atom": 11.08, "magnetic_order": "ferromagnetic", "kind_of_order_is_decided_in_this_method": true, "net_moment_μB_per_formula_unit": 6.31, "dimensions_of_bonding": 3, "is_polar": false, "nearest_neighbours_Å": {"Ni–Cu": 2.47, "Cu–Cu": 2.48, "Mn–Ni": 2.5}, "neighbours": {"Mn": "8 Ni at 2.50 Å and 4 Cu (2 at 2.53 and 2 at 2.54 Å) [cuboctahedron]", "Ni1": "6 Cu (2 at 2.47, 2 at 2.49 and 2 at 2.50 Å), 2 Mn at 2.50 Å and 4 Ni (1 at 2.51, 2 at 2.53 and 1 at 2.55 Å) [cuboctahedron]", "Ni2": "7 Cu at 2.48 to 2.51 Å, 4 Ni at 2.50 to 2.54 Å and 1 Mn at 2.50 Å [cuboctahedron]", "Cu1": "8 Ni at 2.49 Å, 2 Cu at 2.52 Å and 2 Mn at 2.53 Å [cuboctahedron]", "Cu2": "3 Cu (1 at 2.48 and 2 at 2.53 Å), 8 Ni at 2.48 to 2.51 Å and 1 Mn at 2.54 Å [cuboctahedron]", "Cu3": "8 Ni (2 at 2.47, 4 at 2.49 and 2 at 2.50 Å) and 4 Cu (1 at 2.52 and 3 at 2.53 Å) [cuboctahedron]"}, "lowest_mixture_of_other_formulas": [{"formula": "Cu", "share_of_atoms": 0.417}, {"formula": "MnNi3", "space_group": "Pm-3m", "share_of_atoms": 0.333, "formation_energy_eV_per_atom": -0.203, "structure_is_from": "the Materials Project"}, {"formula": "Ni", "share_of_atoms": 0.25}], "energy_above_that_mixture_meV_per_atom": 84}, "structure": {"cell": {"a": 4.296, "b": 5.056, "c": 6.123, "beta": 91.34}, "sites": [["Mn", "1a", 0, 0, 0], ["Ni", "2j", 0.5, 0.2521, 0], ["Ni", "4o", 0.1644, 0.2511, 0.3345], ["Cu", "1b", 0, 0.5, 0], ["Cu", "2m", 0.3387, 0, 0.6651], ["Cu", "2n", 0.3351, 0.5, 0.6687]], "relaxed_in": "r²SCAN", "before_relaxation": {"source": "a calculated one from the Alexandria database", "space_group": "P2/m", "cell": {"a": 4.326, "b": 5.117, "c": 6.189, "beta": 91.82}, "sites": [["Mn", "1a", 0, 0, 0], ["Ni", "2j", 0.5, 0.2498, 0], ["Ni", "4o", 0.163, 0.2501, 0.3324], ["Cu", "1b", 0, 0.5, 0], ["Cu", "2m", 0.3373, 0, 0.6651], ["Cu", "2n", 0.3358, 0.5, 0.6677]]}}, "run_times": {"relaxation_and_ground_state": ["The learned potential PET-OMat, first guess at the structure, which DFT may not use (12 atoms): 10 s on 4 vCPUs (Intel Xeon).", "r²SCAN single point (12 atoms, 72 k-points, spin-polarised): 21 s on 4 vCPUs (Intel Xeon).", "r²SCAN single point, 16 runs (spin-polarised): from 7 s (12 atoms, 240 k-points, light settings) to 2.1 min (48 atoms, 160 k-points) on 16 vCPUs, summing to 9.2 min.", "r²SCAN relaxation, 4 runs (spin-polarised): from 27 s (24 atoms, 140 k-points, 4 steps) to 78 s (48 atoms, 84 k-points, 4 steps) on 16 vCPUs, summing to 2.9 min.", "r²SCAN single point with band energies, 2 runs (12 atoms, 630 k-points, bands at 237 k-points, spin-polarised): 28 to 55 s each on 16 vCPUs (AMD EPYC).", "Together these used 3.6 vCPU-hours."]}}